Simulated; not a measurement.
{"material": "amorphous In₄₉Sn₃₆Ga₁₅ oxide", "family": "amorphous oxide semiconductors", "design": {"base": "In", "second": "Sn", "second_percent": 36, "third": "Ga", "third_percent": 15, "fourth": null, "fourth_percent": 0}, "nominal_atomic_percent": {"Ga": 5.6, "In": 18.28, "O": 62.69, "Sn": 13.43}, "method": "The learned potential PET-MAD-S 1.6 cooled 6 melts of about 100 atoms (starting temperature 3400 to 3900 K) at 75 to 85 K/ps, with its pressure corrected to DFT's, to 45% of their starting temperature, and then to 300 K in a few ps. r²SCAN+rVV10 then relaxed each glass's atoms and volume at 0 K. Springs kept the hot anions from pairing. So fast a quench leaves more disorder than a real glass has, and the composition may really crystallise or unmix. VASP then calculated the cells in r²SCAN+rVV10 at one k-point, without spin. A cell counts as relaxed if no force is over 0.15 eV/Å. A learned potential proposes how the ions follow a strain or a field, and directions in which it slides are pinned. That can leave one cell's modulus a fifth too high. The moduli are Voigt's averages, an upper bound. Neighbours are counted within 1.32 times the cation's usual distance to its three nearest anions, and their means are over the cations. The mean bond length averages each kind of bond's median. The formation energy is from the elements' crystals and molecules, whose runs had their own cutoff and k-meshes, with no correction. The electrons' responses are plain r²SCAN's. ε∞ is from our DFT code, by perturbation theory on a 3×3×3 mesh, with the cells as VASP had relaxed them. The ions' part of κ is VASP's, with Born charges from a finite field at one k-point. The spectrum is VASP's, of independent electrons on a 3×3×3 mesh, with the empty bands raised by HSE06's shift. Tauc's line is fitted where α is 30,000 to 200,000 per cm, and no gap is given where it ends well below the cells' lowest transitions. The index is at 633 nm, from our DFT code's ε∞, with that spectrum's dispersion.", "check_against_measurements": {"summary": "Against measurements on dense films and bulk glasses of oxides and oxynitrides, this method's mean error, and its root-mean-square error in a change, were: density 1% low and 5% (45 cases); Young's modulus 18% low and 21% (29 cases); index 1% high and 3% (34 cases); dielectric constant κ 3% low and 37% (76 cases); Tauc gap 13% low and 23% (31 cases, and 1 with no value). Over amorphous materials of all sorts, they were 1% high and 2% for 50 bond lengths, and 1% high and 13% for 53 coordination numbers. No formation energy or thermal conductivity was compared. Those cases had ε∞ from VASP's finite field at one k-point, so the index and κ with our DFT code's ε∞ haven't been compared with measurements.", "properties": {"density": {"bar": "met", "least_change_taken_as_resolved": "12%"}, "Young's modulus": {"bar": "missed, with an error in a change of 21% (23% among films), against a bar of 11% and 64% for predicting no change", "least_change_taken_as_resolved": "26%"}, "refractive index": {"bar": "missed, with an error in a change of 4.1% among films, against a bar of 3.5% and 19% for predicting no change", "least_change_taken_as_resolved": "7%"}, "dielectric constant κ": {"bar": "missed, with an error in a change of 37% (45% among films), against a bar of 15% and 90% for predicting no change", "least_change_taken_as_resolved": "57%"}, "mean bond length": {"bar": "missed, with an error in a change of 2.7% among films, against a bar of 2% and 22% for predicting no change", "least_change_taken_as_resolved": "4%"}, "mean coordination number": {"bar": "missed, with an error in a change of 13% (15% among films), against a bar of 10% and 69% for predicting no change", "least_change_taken_as_resolved": "17%"}}}, "density_g_per_cm3": {"mean": 6.614, "standard_error": 0.04, "cells": 6}, "youngs_modulus_gpa": {"mean": 118.365, "standard_error": 4.332, "cells": 5}, "refractive_index": {"mean": 2.152, "standard_error": 0.007, "cells": 4}, "static_dielectric_constant": {"mean": 17.393, "standard_error": 0.411, "cells": 4}, "mean_coordination": {"mean": 5.604, "standard_error": 0.055, "cells": 6}, "mean_bond_length_angstrom": {"mean": 2.094, "standard_error": 0.004, "cells": 6}, "formation_energy_ev_per_atom": {"mean": -1.807, "standard_error": 0.006, "cells": 6}, "reuss_lower_bound_on_youngs_modulus_gpa": 111.126, "neighbours": {"Ga": {"O": {"number": 4.529, "median_distance_angstrom": 1.893}}, "In": {"O": {"number": 5.736, "median_distance_angstrom": 2.16}}, "O": {"Ga": {"number": 0.407, "median_distance_angstrom": 1.893}, "In": {"number": 1.669, "median_distance_angstrom": 2.16}, "Sn": {"number": 1.259, "median_distance_angstrom": 2.072}}, "Sn": {"O": {"number": 5.877, "median_distance_angstrom": 2.072}}}, "notes_on_the_results": {"remarks": ["Cell 4 gave no elastic constants. They came out unstable, which this method's noise can cause.", "HSE06's highest filled and lowest empty levels at Γ, which may be a defect's, lie 2.29, 2.16, 2.43, 2.38 eV apart in the cells. It puts the six levels on each side of the gap 1.11 eV further apart, on average, than r²SCAN does.", "No Tauc gap is given, since the fitted line ends below the cells' lowest transitions.", "The cells' own indices are 2.150, 2.136, 2.149, 2.171, and those cells' mean density is 6.657 g/cm³."]}, "run_times": ["r²SCAN response to a field in our DFT code, 4 runs (99 to 102 atoms): 27 to 30 s each on one H100."]}